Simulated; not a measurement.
{"formula": "MgNbIr2", "space_group": "I4/mmm", "property": "Bader charges", "method": {"name": "r²SCAN, with Bader's analysis of the density", "program": "our DFT code", "known_error": "In our tests on over 100 crystals, our DFT code's and VASP's mean charges of an element differed by 0.01 e in the median, and by about 0.3 e at most, in perchlorates, where our DFT code's match a calculation with all the electrons."}, "notes": ["A Bader charge is not an oxidation state: in a salt it's usually smaller, and in an alloy it also counts how the atoms share the space.", "Our own script averages the atoms' charges, and gives any maximum of the density on a bond between two like atoms of a non-metal or metalloid to those atoms.", "Electrons between the atoms, as in an electride, count as an atom's unless the density has a maximum there.", "The values leave out spin–orbit coupling."], "caution": "The crystal's structure or ground state is in some doubt; see the notes after the results.", "values": {"mean_charges_e": {"Mg": 1.61, "Nb": 1.5, "Ir": -1.55}, "mean_basin_volumes_Å3": {"Mg": 4.8, "Nb": 12.5, "Ir": 22.3}}, "structure": {"cell": {"a": 4.21, "c": 6.973}, "sites": [["Mg", "2a", 0, 0, 0], ["Nb", "2b", 0, 0, 0.5], ["Ir", "4d", 0, 0.5, 0.25]], "relaxed_in": "r²SCAN", "starting_structure": "a calculated one from the Alexandria database"}, "ground_state": {"method": "r²SCAN", "program": "our DFT code", "energy_above_hull_meV_per_atom": 0, "magnetic_order": "none", "kind_of_order_is_decided_in_this_method": false}, "notes_on_the_results": {"notes": ["The remaining notes are on the crystal's structure and ground state.", "The crystal's relaxation began in space group Fm-3m with 4 atoms in the primitive cell, and didn't keep that symmetry.", "A rougher run with a net moment of 1 μB held in the primitive cell lay 7.6 meV per atom lower, so a state with moments probably lies lower."]}, "run_times": {"this_property": ["Our DFT code, r²SCAN single point with Bader charges (8 atoms, 1,728 k-points): 36 s on 4 vCPUs (Intel Xeon)."]}}